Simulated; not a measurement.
{"formula": "NbFeAs", "space_group": "Pnma", "property": "phonon-limited electrical resistivity", "method": {"name": "An attempt at harmonic phonons and their coupling to each spin's electrons by linear response in PBEsol, without spin–orbit coupling", "program": "dft", "known_error": "It leaves out magnons and disorder of the spins, and in our tests it gave 0.24 to 0.79 times the measured resistivities of seven magnets that are ordered at 300 K, and Fe's current a polarisation of 21%, against 77% measured in a film (arXiv:2412.20531)."}, "notes": ["It's in PBEsol since we don't run r²SCAN's linear response on magnets.", "The remaining notes are on the crystal's structure and ground state.", "r²SCAN puts the magnetic metals Cr, Fe and Co too low in energy beside many of their compounds, so one that has been made can seem unstable, most of all where that element is among its competing phases.", "r²SCAN can give a metal moments that are too large, or that the real one lacks, and can choose the wrong order."], "caution": "The crystal's structure or ground state is in some doubt; see the notes after the results.", "values": {"resistivity_300K_microohm_cm": null}, "structure": {"cell": {"a": 6.429, "b": 3.578, "c": 7.654}, "sites": [["Nb", "4c", 0.0412, 0.25, 0.1642], ["Fe", "4c", 0.1305, 0.25, 0.556], ["As", "4c", 0.2586, 0.25, 0.8618]], "relaxed_in": "r²SCAN", "starting_structure": "a calculated one from the Open Quantum Materials Database"}, "ground_state": {"method": "r²SCAN", "program": "dft", "energy_above_hull_meV_per_atom": 135, "magnetic_order": "antiferromagnetic"}, "notes_on_the_results": {"notes": ["No value is given. PBEsol loses its moments, so the response would be of another state than the ground state's. Either state may be the real one.", "The remaining notes are on the crystal's structure and ground state.", "Another structure of this formula, one built by analogy with a form of NbFeSb, in space group F-43m, lies 56 meV per atom below the crystal.", "In its magnetic order, a distortion strains the crystal by up to 0.4% and shifts atoms by up to 0.02 Å, which is averaged out in the structure that is given."]}, "run_times": {"this_property": ["PBEsol single point (24 atoms, 30 k-points, spin-polarised): 13 s on 4 vCPUs (AMD EPYC).", "PBEsol single point, 2 runs (24 atoms, 312 k-points): 22 s and 53 s (spin-polarised) on 16 vCPUs (Intel Xeon).", "PBEsol relaxation, 2 runs (24 atoms): 18 s (112 k-points, 4 steps) and 89 s (108 k-points, spin-polarised, 8 steps) on 16 vCPUs.", "Together these used 49 vCPU-minutes."]}}